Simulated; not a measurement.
{"title": "A matched pair for the selective deposition of HfO₂: HfCl₄, with Si(nPr)(OMe)₃ as the inhibitor, on oxidised Cu and on SiO₂", "precursor": "HfCl₄ [hafnium tetrachloride]", "inhibitor": "Si(nPr)(OMe)₃ [trimethoxy(propyl)silane]", "co-reactant": "H₂O [water]", "series": ["Selective deposition: HfCl₄ [hafnium tetrachloride], after Si(nPr)(OMe)₃ [trimethoxy(propyl)silane], on two surfaces. The first is each member in turn, and the second is amorphous SiO₂ with 4.1 OH per nm²", "Selective deposition: HfCl₄ [hafnium tetrachloride], after each inhibitor, on two surfaces. The first is Cu₂O(100) with 5.6 bridging OH per nm² (a model of copper's native oxide), and the second is amorphous SiO₂ with 4.1 OH per nm²"], "method": "Plane-wave PAW DFT, on periodic slabs. Learned potentials quenched any glass and proposed the poses and paths, and r²SCAN+rVV10 refined the lowest, so it gives the structures, bond lengths and charges. The other functionals' energies are single points on those structures, with hybrids only where the slab has a gap. A lower pose or path may exist, and only a few sorts of first reaction were searched. On a layer those were up to three sorts at what is left of the surface, and one attack on the inhibitor.", "known_errors": "Such calculations failed our test of whether they predict a measured selectivity. A kinetic rule, which we fixed beforehand, turned their energies into a call of growth on one surface, on the other, or with no selectivity. It was right for 22 of 50 published cases (44%), where always saying “no selectivity” is right for 25. Of the 25 selective cases it got 6 and had 3 backwards, and it called 9 of the other 25 selective. Where all the functionals agreed it was right for 19 of 38. On 24 further cases it got 11, as does that same guess. This tests the slabs, the energies and that rule together, and says nothing of any one energy's accuracy. The simpler comparisons of rates that are given here weren't tested themselves, and neither they nor the methods' agreement should be read as a forecast of whether or where a film grows. Each surface is one small, ideal patch, which is taken to stay as it is. A rate is that of the most reactive site that was found, however scarce, so a face with few such sites can seem as reactive as one with many. Steps, grain boundaries, dirt, later reactions, the precursor's decomposition in the gas and the growth of nuclei are left out, so a ratio of first steps' rates isn't a film's selectivity. This method's transition states missed our check against measurements: r²SCAN+rVV10 put 18 of 19, mostly of small molecules on silicon and metals, lower against the gas than experiments do, and was off by 0.38 eV on average (76% of their mean size, or 3.7 decades in a rate at 250 °C), and rev-vdW-DF2 by 0.30 eV (59%). A second check judged r²SCAN+rVV10's mean errors by pass marks that we fixed beforehand. Its measurements are mostly of small molecules, and its desorptions mostly of weakly bound ones, near 200 K. The 55 free-energy barriers to desorption from metals were 22% off, mostly too high, which passes, but is no better than guessing one value for all (rev-vdW-DF2 was 30% off, mostly too low, and misses). Without Au and Ag r²SCAN+rVV10's error is 32%, which would miss. The 31 on bare oxides and graphite were 18% off, which passes (rev-vdW-DF2 was 29% off, and misses). The 20 prefactors of desorption were 1.5 decades off, mostly too high, which only just passes, but is no better than guessing one value for all. The 16 free-energy barriers to a first reaction on metals were 26% off, mostly too low, which misses (rev-vdW-DF2 was 26% off, mostly too low, and misses). The 14 free-energy barriers to a layer's decomposition on metals were 51% off, mostly too high, which misses, and is no better than guessing one value for all (rev-vdW-DF2 was 50% off, and misses). The worst was four times too high, in a perfect layer that left its fragments no free site, and 3 more layers gave no value. The 10 chances that a precursor reacts at a collision were 4.2 decades off, too high in 8, which misses, and is no better than guessing one value for all (rev-vdW-DF2 was 4.0 decades off, too high in 8, and misses). About half of those references are our estimates from the dose that saturates a face, whereas the calculation is for its best site. The 12 chances that H₂ or CH₄ reacts at a collision with a metal were 1.6 decades off, too high in 12, which passes (rev-vdW-DF2 was 1.0 decades off, too high in 10, and passes). The 43 full layers' densities were 27% off, which misses. On metals the outcome was right for 42 of 43 molecules that react on heating, and 18 of 27 that leave whole, which misses. Another 5 of its slowest cases hadn't ended. No rate was checked for a precursor of Mo, Ru or Hf, on a native oxide, or for any precursor on a layer. The SiO₂ slab isn't in its lowest form. The values here count from the slab as it was prepared, unless they say otherwise.", "definitions": "Energies are electronic ones, in eV, with no zero-point term. A binding energy, a top and a reaction energy count from the surface and the molecule apart, and are negative where they lie lower. A reaction's top is its highest saddle, or what stands in for one, and its products may lie higher still. Its barrier is that top above the whole molecule's bound state, as it's given. No barrier was searched between that state and the gas or a path's start, so the desorption barrier is taken as the binding's size. A reaction's values are those of the site where its path was followed, and its product may lie lower at another. A table of the fastest reaction's rates takes each method's own fastest at each temperature. But on a layer each reaction's way in from the gas was followed too, and gives the top where it's the harder step. A layer's loss counts from the intact layer, with any co-reactant apart. It's that of one of the better-held molecules, so a weaker one may go sooner, and the last ones later. A method that has no value for it is given r²SCAN+rVV10's in the fates. Those and the uptakes are a freshly dosed layer's, before any co-reactant. A star marks what is bound to the surface, and ·H a molecule or ligand that has taken up a hydrogen.", "rates": {"about": "Rates are by transition-state theory, from each named method's energies on r²SCAN+rVV10's structures, with a value for each temperature. The spread is the range of the methods' logarithms. rev-vdW-DF2 and optB88-vdW are close kin, so their agreement shows little. Gases are ideal, with their translation, rigid rotation, symmetry number and spin. Calculated vibrations are r²SCAN+rVV10's harmonic ones, of the whole molecule and of the surface's light atoms that it engages. A small imaginary one counts as real, and any under 50 cm⁻¹ is raised to that. Vibrations from the clean face are r²SCAN+rVV10's harmonic ones for the same sort of state without the inhibitor, so they leave out any entropy that crowding takes. Estimated vibrations come from a rule of ours, which turns a gas's rigid motions into soft vibrations and is fitted to calculated ones, so their prefactors are only typical ones. On 919 calculated states, most of them outside that fit, it misses the free energy's thermal part by 12% on average (about 13-fold in a rate at 280 °C), and by far more with bulky ligands, so it's shifted to match a like calculated state where there is one. Every site is taken to cover 0.2 nm², to match the calculated one, to ignore its neighbours and to trap each molecule that strikes it while it's empty. Desorption follows from that by detailed balance. “At once” marks a constant over kT/h, about 10¹³ s⁻¹, where this theory fails and no spread is given. A reaction's rate is how fast an unreacted site is converted for good, if that were its only reaction. A product can fall back until its by-product leaves, or until a further step uses it up, which is assumed to take a second. Only the time that a site spends unreacted is counted, so a rate can exceed that step's. A layer's group that leaves as a molecule counts as lost only once it's in the gas. The rate includes the wait for a molecule, so it can't exceed the collisions, and methods that all reach that limit may still differ on the barrier. Tunnelling, other conformers and a weakly bound molecule's free gliding are left out, so the spread isn't the whole error. These are single steps on an ideal face, and not rates of growth.", "celsius": [150, 250, 350], "pressures_Pa": {"precursor": 10, "inhibitor": 100, "co-reactant": 100}}, "surfaces": {"oxidised Cu": {"is": "Cu₂O(100) with 5.6 bridging OH per nm² (a model of copper's native oxide)", "note": "A real native oxide is disordered, can have Cu(II) at its top, and has the metal beneath it. This slab has none of those, and no Cu that lacks a bond.", "slab's_band_edges_from_the_vacuum_eV": {"r²SCAN+rVV10": {"highest_filled": -4.15, "lowest_empty": -3.0}, "HSE06-D3(BJ)": {"highest_filled": -4.9, "lowest_empty": -2.5}}}, "SiO₂": {"is": "amorphous SiO₂ with 4.1 OH per nm²", "note": "This is one patch of 1.5 nm² of one glass, whose sites differ from each other and from other patches'. It has strained small rings, and hollows about 5 Å deep.", "slab's_band_edges_from_the_vacuum_eV": {"r²SCAN+rVV10": {"highest_filled": -8.15, "lowest_empty": -1.93}, "HSE06-D3(BJ)": {"highest_filled": -9.09, "lowest_empty": -1.75}}}}, "precursor_on_the_clean_surfaces": {"oxidised Cu": {"cell": "1.43 nm², 120 atoms before the gas, 1×1 k-points and 540 eV", "whole_molecule": {"held_by": "2 bonds between its Hf and the face's O and 2 hydrogen bonds between its Cl and the face's H", "shortest_distances_Å": {"its Hf to the face's O": 2.3, "its Cl to the face's H": 2.31}, "its_most_stretched_bond": "Hf–Cl, by 6%", "bader_charge_of_the_bound_molecule_e": -0.11, "binding_energy_eV": {"r²SCAN+rVV10": -1.81, "rev-vdW-DF2": -1.35, "optB88-vdW": -1.54, "HSE06-D3(BJ)": -1.92, "spread": "0.57 eV (31%)"}, "vibrations": "calculated", "desorption": {"log10_prefactor_per_second_at_250_C": 17.1, "log10_rate_constant_per_second": {"r²SCAN+rVV10": [-3.2, 0.7, 3.3], "rev-vdW-DF2": [2.3, 5.2, 7.1], "optB88-vdW": [0.0, 3.3, 5.5], "HSE06-D3(BJ)": [-4.5, -0.3, 2.5], "spread": [6.8, 5.5, 4.6]}}}, "fastest_reaction_by_r²SCAN+rVV10_at_250_C": {"equation": "O–H* + HfCl₄ → O–HfCl₃* + HCl", "sort": "exchange of its Cl with the face's O–H", "lengths_at_its_top_Å": {"O–H, parting": 1.74, "H–Cl, forming": 1.33, "Hf–O, forming": 2.01}, "barrier_eV": {"r²SCAN+rVV10": 0.89, "rev-vdW-DF2": 0.83, "optB88-vdW": 0.86, "HSE06-D3(BJ)": 1.0, "spread": "0.17 eV (19%)"}, "reaction_energy_with_the_by_product_in_the_gas_eV": {"r²SCAN+rVV10": -0.87, "rev-vdW-DF2": -0.58, "optB88-vdW": -0.71, "HSE06-D3(BJ)": -0.97, "spread": "0.39 eV (45%)"}, "desorption_barrier_of_the_by_product_eV": "The products lie under 0.1 eV higher apart than where the path ended, which may be a strained state.", "vibrations": "calculated and estimated", "log10_prefactor_per_second_at_250_C": 13.2}, "log10_rate_of_the_fastest_reaction_per_site_per_second": {"r²SCAN+rVV10": [3.3, 4.1, 4.1], "rev-vdW-DF2": [3.8, 4.0, 3.7], "optB88-vdW": [3.6, 4.1, 4.0], "HSE06-D3(BJ)": [3.9, 3.9, 4.1], "spread": [0.6, 0.2, 0.4]}, "other_reactions": [{"equation": "HfCl₄ → HfCl₃* + Cl*, with one of the face's OH pulled off it and onto the Hf", "r²SCAN+rVV10": {"reaction_energy_eV": -2.0}, "notes_on_the_results": {"doubts": ["At 250 °C its product mostly falls back.", "A path with a saddle 0.17 eV lower was passed over, for its poorer product or its other stages."]}}]}, "SiO₂": {"cell": "1.45 nm², 101 atoms before the gas, 1×1 k-points and 540 eV", "whole_molecule": {"held_by": "2 bonds between its Hf and the face's O and 2 hydrogen bonds between its Cl and the face's H", "shortest_distances_Å": {"its Hf to the face's O": 2.32, "its Cl to the face's H": 2.36}, "its_most_stretched_bond": "Hf–Cl, by 6%", "bader_charge_of_the_bound_molecule_e": -0.04, "binding_energy_eV": {"r²SCAN+rVV10": -1.32, "rev-vdW-DF2": -1.03, "optB88-vdW": -1.28, "HSE06-D3(BJ)": -1.36, "ωB97M-V": -1.44, "spread": "0.41 eV (31%)"}, "vibrations": "calculated", "desorption": {"log10_prefactor_per_second_at_250_C": 17.4, "log10_rate_constant_per_second": {"r²SCAN+rVV10": [3.0, 5.7, 7.6], "rev-vdW-DF2": [6.4, 8.5, 9.9], "optB88-vdW": [3.5, 6.2, 8.0], "HSE06-D3(BJ)": [2.5, 5.4, 7.3], "ωB97M-V": [1.6, 4.6, 6.7], "spread": [4.8, 3.9, 3.2]}}}, "fastest_reaction_by_r²SCAN+rVV10_at_250_C": {"equation": "O–H* + HfCl₄ → O–HfCl₃* + HCl", "sort": "exchange of its Cl with the face's O–H", "lengths_at_its_top_Å": {"O–H, parting": 1.39, "H–Cl, forming": 1.43, "Hf–O, forming": 2.1}, "barrier_eV": {"r²SCAN+rVV10": 0.59, "rev-vdW-DF2": 0.57, "optB88-vdW": 0.59, "HSE06-D3(BJ)": 0.63, "ωB97M-V": 0.72, "spread": "0.15 eV (25%)"}, "reaction_energy_with_the_by_product_in_the_gas_eV": {"r²SCAN+rVV10": -0.56, "rev-vdW-DF2": -0.43, "optB88-vdW": -0.59, "HSE06-D3(BJ)": -0.66, "ωB97M-V": -0.67, "spread": "0.24 eV (43%)"}, "desorption_barrier_of_the_by_product_eV": {"r²SCAN+rVV10": 0.5, "rev-vdW-DF2": 0.4, "optB88-vdW": 0.49, "HSE06-D3(BJ)": 0.43, "ωB97M-V": 0.49, "spread": "0.10 eV (20%)"}, "vibrations": "calculated", "log10_prefactor_per_second_at_250_C": 12.5}, "log10_rate_of_the_fastest_reaction_per_site_per_second": {"r²SCAN+rVV10": [4.2, 4.1, 4.0], "rev-vdW-DF2": [4.1, 3.7, 3.1], "optB88-vdW": [4.2, 4.1, 4.0], "HSE06-D3(BJ)": [4.2, 4.1, 4.0], "ωB97M-V": [4.1, 4.1, 4.0], "spread": [0.1, 0.4, 0.9]}}}, "inhibitor_on_the_clean_surfaces": {"oxidised Cu": {"cell": "1.43 nm², 120 atoms before the gas, 1×1 k-points and 540 eV", "whole_molecule": {"held_by": "2 hydrogen bonds between its O and the face's H", "shortest_distances_Å": {"its O to the face's H": 1.79}, "bader_charge_of_the_bound_molecule_e": -0.01, "binding_energy_eV": {"r²SCAN+rVV10": -1.13, "rev-vdW-DF2": -0.92, "optB88-vdW": -1.18, "HSE06-D3(BJ)": -1.2, "spread": "0.28 eV (25%)"}, "vibrations": "calculated", "desorption": {"log10_prefactor_per_second_at_250_C": 19.4, "log10_rate_constant_per_second": {"r²SCAN+rVV10": [7.1, 9.5, 11.1], "rev-vdW-DF2": [9.6, 11.5, 12.8], "optB88-vdW": [6.6, 9.1, 10.7], "HSE06-D3(BJ)": [6.4, 8.9, 10.6], "spread": [3.2, 2.6, 2.2]}}}, "fastest_reaction_by_r²SCAN+rVV10_at_250_C": {"equation": "O–H* + Si(nPr)(OMe)₃ → O–Si(nPr)(OMe)₂* + MeOH", "sort": "exchange of its OMe with the face's O–H", "lengths_at_its_top_Å": {"O–H, parting": 0.97, "Si–O, parting": 1.69, "H–O, forming": 2.34, "Si–O, forming": 2.34}, "barrier_eV": {"r²SCAN+rVV10": 0.97, "rev-vdW-DF2": 1.05, "optB88-vdW": 1.04, "HSE06-D3(BJ)": 1.07, "spread": "0.10 eV (10%)"}, "top_eV": {"r²SCAN+rVV10": -0.16, "rev-vdW-DF2": 0.13, "optB88-vdW": -0.13, "HSE06-D3(BJ)": -0.13, "spread": "0.29 eV (181%)"}, "reaction_energy_with_the_by_product_in_the_gas_eV": {"r²SCAN+rVV10": -0.81, "rev-vdW-DF2": -0.58, "optB88-vdW": -0.78, "HSE06-D3(BJ)": -0.94, "spread": "0.36 eV (44%)"}, "the_same_with_the_product_settled_to_a_lower_form_which_the_rates_do_not_use_eV": {"r²SCAN+rVV10": -0.95, "rev-vdW-DF2": -0.71, "optB88-vdW": -0.93, "HSE06-D3(BJ)": -1.1, "spread": "0.39 eV (41%)"}, "desorption_barrier_of_the_by_product_eV": {"r²SCAN+rVV10": 0.64, "rev-vdW-DF2": 0.52, "optB88-vdW": 0.62, "HSE06-D3(BJ)": 0.54, "spread": "0.12 eV (19%)"}, "vibrations": "calculated", "log10_prefactor_per_second_at_250_C": 10.6}, "log10_rate_of_the_fastest_reaction_per_site_per_second": {"r²SCAN+rVV10": [-2.7, -2.9, -3.0], "rev-vdW-DF2": [-6.2, -5.7, -5.4], "optB88-vdW": [-3.1, -3.2, -3.3], "HSE06-D3(BJ)": [-3.2, -3.3, -3.3], "spread": [3.5, 2.8, 2.4]}, "other_reactions": [{"equation": "Si(nPr)(OMe)₃ → Si(nPr)(OMe)₂* + OMe*, with one of the face's OH pulled off it and onto the Si in the product's settled form, so that the unit has no bond to the face", "doubts": ["Some of these results are doubtful; see the notes after them."], "r²SCAN+rVV10": {"top_eV": -0.08, "reaction_energy_eV": -1.23}, "notes_on_the_results": {"doubts": ["At 250 °C its product mostly falls back.", "Its product is a neutral SiC₅H₁₄O₃ with no bond to the face, which could desorb. That wasn't calculated, so its rate isn't that of anything's staying, and leaves out any escape before that product falls back.", "A path with a saddle 0.13 eV lower was passed over, for its poorer product or its other stages.", "Its reaction energy is that of a lower form of the product, to which no way was calculated."]}}]}, "SiO₂": {"cell": "1.45 nm², 101 atoms before the gas, 1×1 k-points and 540 eV", "whole_molecule": {"held_by": "2 hydrogen bonds between its O and the face's H", "shortest_distances_Å": {"its O to the face's H": 1.68}, "bader_charge_of_the_bound_molecule_e": 0.07, "binding_energy_eV": {"r²SCAN+rVV10": -1.42, "rev-vdW-DF2": -1.36, "optB88-vdW": -1.7, "HSE06-D3(BJ)": -1.54, "ωB97M-V": -1.47, "spread": "0.34 eV (24%)"}, "vibrations": "calculated", "desorption": {"log10_prefactor_per_second_at_250_C": 20.5, "log10_rate_constant_per_second": {"r²SCAN+rVV10": [4.8, 7.8, 9.9], "rev-vdW-DF2": [5.6, 8.5, 10.4], "optB88-vdW": [1.5, 5.2, 7.6], "HSE06-D3(BJ)": [3.4, 6.7, 8.9], "ωB97M-V": [4.3, 7.4, 9.5], "spread": [4.1, 3.3, 2.8]}}}, "fastest_reaction_by_r²SCAN+rVV10_at_250_C": {"equation": "O–H* + Si(nPr)(OMe)₃ → O–Si(nPr)(OMe)₂* + MeOH", "sort": "exchange of its OMe with the face's O–H", "lengths_at_its_top_Å": {"O–H, parting": 1.36, "Si–O, parting": 1.78, "H–O, forming": 1.08, "Si–O, forming": 2.09}, "barrier_eV": {"r²SCAN+rVV10": 1.37, "rev-vdW-DF2": 1.32, "optB88-vdW": 1.45, "HSE06-D3(BJ)": 1.47, "ωB97M-V": 1.46, "spread": "0.15 eV (11%)"}, "top_eV": {"r²SCAN+rVV10": -0.06, "rev-vdW-DF2": -0.04, "optB88-vdW": -0.26, "HSE06-D3(BJ)": -0.07, "ωB97M-V": -0.01, "spread": "0.25 eV"}, "reaction_energy_with_the_by_product_in_the_gas_eV": {"r²SCAN+rVV10": -0.9, "rev-vdW-DF2": -0.85, "optB88-vdW": -1.02, "HSE06-D3(BJ)": -1.0, "ωB97M-V": -0.91, "spread": "0.17 eV (19%)"}, "desorption_barrier_of_the_by_product_eV": {"r²SCAN+rVV10": 0.4, "rev-vdW-DF2": 0.32, "optB88-vdW": 0.43, "HSE06-D3(BJ)": 0.33, "ωB97M-V": 0.39, "spread": "0.11 eV (27%)"}, "vibrations": "calculated", "log10_prefactor_per_second_at_250_C": 12.0}, "log10_rate_of_the_fastest_reaction_per_site_per_second": {"r²SCAN+rVV10": [-3.7, -3.2, -3.2], "rev-vdW-DF2": [-3.4, -3.3, -3.3], "optB88-vdW": [-4.5, -1.6, -1.6], "HSE06-D3(BJ)": [-4.8, -3.0, -3.1], "ωB97M-V": [-4.7, -3.6, -3.6], "spread": [1.4, 2.0, 2.0]}}}, "inhibitor_layers": {"oxidised Cu": {"form": "a layer of SiC₅H₁₃O₂ from Si(nPr)(OMe)₃, held by Si–O bonds, in place of some of the face's H (Si(nPr)(OMe)₃ + H* → SiC₅H₁₃O₂* + CH₄O)", "molecules_in_the_cell": 3, "molecules_per_nm2": 2.1, "height_Å": 4.8, "bonds_to_the_face": {"Si–O": {"for_each_molecule": 1.0, "mean_Å": 1.62}}, "hydrogen_bonds": {"the face's O–H to its O": {"for_each_molecule": 0.3, "mean_Å": 2.04}}, "share_of_the_face_hidden_from_above": 0.9, "widest_opening_from_above_Å": 1.8, "widest_opening_with_one_missing_Å": 4.2, "face's_protons_left_in_the_cell": {"O–H": 5}, "energy_of_adding_the_first_eV": {"r²SCAN+rVV10": -0.95, "rev-vdW-DF2": -0.72, "optB88-vdW": -0.93, "HSE06-D3(BJ)": -1.11, "spread": "0.39 eV (41%)"}, "notes_on_the_results": {"doubts": ["By r²SCAN+rVV10 this form wouldn't be taken up in 100 s at 100 Pa and then stay for a second, between 100 and 300 °C, so the layer may not form."]}}, "SiO₂": {"form": "a layer of SiC₅H₁₃O₂ from Si(nPr)(OMe)₃, held by Si–O bonds, in place of some of the face's H (Si(nPr)(OMe)₃ + H* → SiC₅H₁₃O₂* + CH₄O)", "molecules_in_the_cell": 4, "molecules_per_nm2": 2.8, "height_Å": 4.7, "bonds_to_the_face": {"Si–O": {"for_each_molecule": 1.0, "mean_Å": 1.64}}, "hydrogen_bonds": {"the face's O–H to its O": {"for_each_molecule": 0.2, "mean_Å": 1.66}}, "share_of_the_face_hidden_from_above": 0.97, "widest_opening_from_above_Å": 0.7, "widest_opening_with_one_missing_Å": 4.2, "face's_protons_left_in_the_cell": {"O–H": 2}, "energy_of_adding_the_first_eV": {"r²SCAN+rVV10": -0.97, "rev-vdW-DF2": -0.94, "optB88-vdW": -1.12, "HSE06-D3(BJ)": -1.1, "ωB97M-V": -1.0, "spread": "0.18 eV (19%)"}, "loss_by_heat": {"equation": "C₅H₁₃O₂Si* + H* → C₃H₈ + C₂H₆O₂Si*", "doubts": ["The step C₅H₁₃O₂Si* + H* → C₃H₈ + C₂H₆O₂Si* uses up a cell's 2 remaining acidic H, so by itself it can take at most 2 of its 4 molecules, and only thins the layer.", "Some of these results are doubtful; see the notes after them."], "top_eV": {"r²SCAN+rVV10": 2.6, "rev-vdW-DF2": 2.54, "optB88-vdW": 2.65, "HSE06-D3(BJ)": 2.67, "ωB97M-V": 2.79, "spread": "0.25 eV (10%)"}, "reaction_energy_with_the_by_product_in_the_gas_eV": {"r²SCAN+rVV10": -0.63, "rev-vdW-DF2": -0.66, "optB88-vdW": -0.49, "HSE06-D3(BJ)": -0.66, "ωB97M-V": -0.55, "spread": "0.17 eV (27%)"}, "vibrations": "calculated", "log10_rate_per_molecule_per_second": {"r²SCAN+rVV10": [-17.2, -11.5, -7.6], "rev-vdW-DF2": [-16.5, -10.9, -7.1], "optB88-vdW": [-17.7, -11.9, -8.0], "HSE06-D3(BJ)": [-17.9, -12.1, -8.1], "ωB97M-V": [-19.4, -13.3, -9.1], "spread": [2.9, 2.4, 2.0]}, "notes_on_the_results": {"doubts": ["A stretch of its way has no located saddle, and a higher one may lie there.", "The step C₅H₁₃O₃Si* + H* → C₅H₁₄O₃Si uses up a cell's 2 remaining acidic H, so by itself it can take at most 2 of its 4 molecules, and only thins the layer.", "The layer is crowded, in that its weakest molecule gains 0.3 eV less than a lone one in r²SCAN+rVV10. Any one molecule's loss can relieve that, so a fast loss may only thin the layer."]}}, "loss_by_H₂O": {"equation": "C₅H₁₃O₂Si* + H₂O → C₅H₁₄O₃Si + H*", "doubts": ["Some of these results are doubtful; see the notes after them."], "top_eV": {"r²SCAN+rVV10": 0.93, "rev-vdW-DF2": 0.95, "optB88-vdW": 0.96, "HSE06-D3(BJ)": 1.08, "ωB97M-V": 1.05, "spread": "0.15 eV (16%)"}, "reaction_energy_with_the_by_product_in_the_gas_eV": {"r²SCAN+rVV10": 1.01, "rev-vdW-DF2": 0.88, "optB88-vdW": 1.29, "HSE06-D3(BJ)": 1.08, "ωB97M-V": 1.17, "spread": "0.41 eV (41%)"}, "vibrations": "calculated", "log10_rate_per_molecule_per_second": {"r²SCAN+rVV10": [-9.8, -7.7, -6.3], "rev-vdW-DF2": [-10.0, -7.9, -6.5], "optB88-vdW": [-10.1, -8.0, -6.5], "HSE06-D3(BJ)": [-11.5, -9.1, -7.5], "ωB97M-V": [-11.2, -8.8, -7.3], "spread": [1.7, 1.4, 1.2]}, "notes_on_the_results": {"doubts": ["The layer is crowded, in that its weakest molecule gains 0.3 eV less than a lone one in r²SCAN+rVV10. Any one molecule's loss can relieve that, so a fast loss may only thin the layer."]}}, "notes_on_the_results": {"doubts": ["By r²SCAN+rVV10 this form wouldn't be taken up in 100 s at 100 Pa and then stay for a second, between 100 and 300 °C, so the layer may not form."]}}}, "precursor_on_a_full_layer": {"oxidised Cu": "It wasn't calculated, since this layer isn't shown to stay at any of these temperatures, by any of the methods.", "SiO₂": {"note": "These take the layer as given, though r²SCAN+rVV10 doesn't show it to stay at 150 or 250 or 350 °C.", "cell": "1.45 nm², with 181 atoms in the slab and its layer, 1×1 k-points and a cutoff of 540 eV", "whole_molecule": {"held_by": "bonding of its Hf to an inhibitor's O", "shortest_distances_Å": {"its Hf to an inhibitor's O": 2.26}, "height_of_its_Hf_above_the_undisturbed_layer's_highest_heavy_atom_Å": 0.4, "bader_charge_of_the_bound_molecule_e": -0.06, "binding_energy_eV": {"r²SCAN+rVV10": -0.94, "rev-vdW-DF2": -0.78, "optB88-vdW": -1.01, "HSE06-D3(BJ)": -0.94, "ωB97M-V": -1.05, "spread": "0.27 eV (29%)"}, "vibrations": "estimated", "desorption": {"log10_prefactor_per_second_at_250_C": 19.0, "log10_rate_constant_per_second": {"r²SCAN+rVV10": [7.6, 9.8, 11.3], "rev-vdW-DF2": [9.6, 11.4, 12.6], "optB88-vdW": [6.9, 9.2, 10.8], "HSE06-D3(BJ)": [7.7, 9.9, 11.4], "ωB97M-V": [6.3, 8.8, 10.4], "spread": [3.3, 2.6, 2.2]}}}, "fastest_reaction_by_r²SCAN+rVV10_at_250_C": {"equation": "O–H* + HfCl₄ → O–HfCl₃* + HCl", "doubts": ["Some of these results are doubtful; see the notes after them."], "sort": "exchange of its Cl with the face's O–H", "lengths_at_its_top_Å": {"O–H, parting": 1.07, "H–Cl, forming": 1.7, "Hf–O, forming": 2.22}, "barrier_eV": {"r²SCAN+rVV10": 0.96, "rev-vdW-DF2": 1.17, "optB88-vdW": 1.14, "HSE06-D3(BJ)": 1.03, "ωB97M-V": 0.85, "spread": "0.32 eV (33%)"}, "top_eV": {"r²SCAN+rVV10": 0.02, "rev-vdW-DF2": 0.4, "optB88-vdW": 0.13, "HSE06-D3(BJ)": 0.09, "ωB97M-V": -0.2, "spread": "0.60 eV"}, "reaction_energy_with_the_by_product_in_the_gas_eV": {"r²SCAN+rVV10": 0.27, "rev-vdW-DF2": 0.54, "optB88-vdW": 0.38, "HSE06-D3(BJ)": 0.27, "ωB97M-V": -0.01, "spread": "0.55 eV (204%)"}, "desorption_barrier_of_the_by_product_eV": {"r²SCAN+rVV10": 0.41, "rev-vdW-DF2": 0.32, "optB88-vdW": 0.44, "HSE06-D3(BJ)": 0.35, "ωB97M-V": 0.37, "spread": "0.12 eV (29%)"}, "vibrations": "calculated and from the clean face and estimated", "log10_prefactor_per_second_at_250_C": 13.1, "notes_on_the_results": {"doubts": ["Its saddle wasn't followed down to the reactants and the products."]}}, "log10_rate_of_the_fastest_reaction_per_site_per_second": {"r²SCAN+rVV10": [-2.4, -2.3, -2.2], "rev-vdW-DF2": [-6.9, -6.0, -5.3], "optB88-vdW": [-3.7, -3.4, -3.2], "HSE06-D3(BJ)": [-3.2, -3.0, -2.8], "ωB97M-V": [0.2, -0.2, -0.5], "spread": [7.1, 5.8, 4.8]}, "other_reactions": [{"equation": "O–[C₅H₁₃O₂Si]* + HfCl₄ → O–HfCl₃* + [C₅H₁₃O₂Si]Cl, where the inhibitor's group is in square brackets", "doubts": ["Some of these results are doubtful; see the notes after them."], "r²SCAN+rVV10": {"top_eV": 1.79, "reaction_energy_with_the_by_product_in_the_gas_eV": -0.13}, "notes_on_the_results": {"doubts": ["In the learned potential its products didn't keep the equation's bonds while they lay together on the surface, so only their energy apart is given.", "Other bonds changed too, or an inhibitor was pushed up, and the energies include that."]}}]}}, "precursor_on_a_layer_with_one_molecule_missing": {"oxidised Cu": "It wasn't calculated, since this layer isn't shown to stay at any of these temperatures, by any of the methods.", "SiO₂": {"note": "These take the layer as given, though r²SCAN+rVV10 doesn't show it to stay at 150 or 250 or 350 °C.", "cell": "1.45 nm², with 161 atoms in the slab and its layer, 1×1 k-points and a cutoff of 540 eV", "whole_molecule": {"held_by": "bonding of its Hf to the face's O", "shortest_distances_Å": {"its Hf to the face's O": 2.23}, "height_of_its_Hf_above_the_undisturbed_layer's_highest_heavy_atom_Å": -2.6, "bader_charge_of_the_bound_molecule_e": -0.07, "binding_energy_eV": {"r²SCAN+rVV10": -1.26, "rev-vdW-DF2": -1.04, "optB88-vdW": -1.33, "HSE06-D3(BJ)": -1.35, "ωB97M-V": -1.37, "spread": "0.33 eV (26%)"}, "vibrations": "estimated", "desorption": {"log10_prefactor_per_second_at_250_C": 17.6, "log10_rate_constant_per_second": {"r²SCAN+rVV10": [2.3, 5.3, 7.2], "rev-vdW-DF2": [5.0, 7.5, 9.1], "optB88-vdW": [1.5, 4.6, 6.7], "HSE06-D3(BJ)": [1.3, 4.4, 6.5], "ωB97M-V": [1.0, 4.2, 6.3], "spread": [4.0, 3.3, 2.8]}}}, "fastest_reaction_by_r²SCAN+rVV10_at_250_C": {"equation": "O–H* + HfCl₄ → O–HfCl₃* + HCl", "doubts": ["Some of these results are doubtful; see the notes after them."], "sort": "exchange of its Cl with the face's O–H", "lengths_at_its_top_Å": {"O–H, parting": 1.35, "H–Cl, forming": 1.43, "Hf–O, forming": 2.03}, "barrier_eV": {"r²SCAN+rVV10": 0.46, "rev-vdW-DF2": 0.41, "optB88-vdW": 0.43, "HSE06-D3(BJ)": 0.43, "ωB97M-V": 0.53, "spread": "0.12 eV (26%)"}, "top_eV": {"r²SCAN+rVV10": -0.81, "rev-vdW-DF2": -0.63, "optB88-vdW": -0.9, "HSE06-D3(BJ)": -0.92, "ωB97M-V": -0.84, "spread": "0.29 eV (36%)"}, "reaction_energy_with_the_by_product_in_the_gas_eV": {"r²SCAN+rVV10": -0.79, "rev-vdW-DF2": -0.67, "optB88-vdW": -0.93, "HSE06-D3(BJ)": -0.94, "ωB97M-V": -0.95, "spread": "0.28 eV (35%)"}, "desorption_barrier_of_the_by_product_eV": {"r²SCAN+rVV10": 0.34, "rev-vdW-DF2": 0.3, "optB88-vdW": 0.36, "HSE06-D3(BJ)": 0.34, "ωB97M-V": 0.31, "spread": "0.06 eV (18%)"}, "vibrations": "calculated and from the clean face and estimated", "log10_prefactor_per_second_at_250_C": 13.1, "notes_on_the_results": {"doubts": ["Its saddle wasn't followed down to the reactants and the products."]}}, "log10_rate_of_the_fastest_reaction_per_site_per_second": {"r²SCAN+rVV10": [4.2, 4.1, 4.1], "rev-vdW-DF2": [4.2, 4.1, 4.0], "optB88-vdW": [4.2, 4.1, 4.1], "HSE06-D3(BJ)": [4.2, 4.1, 4.1], "ωB97M-V": [4.2, 4.1, 4.1], "spread": [0.0, 0.0, 0.1]}, "other_reactions": [{"equation": "O–[C₅H₁₃O₂Si]* + HfCl₄ → O–HfCl₃* + [C₅H₁₃O₂Si]Cl, where the inhibitor's group is in square brackets", "doubts": ["Some of these results are doubtful; see the notes after them."], "r²SCAN+rVV10": {"top_eV": 0.8, "reaction_energy_with_the_by_product_in_the_gas_eV": -0.08}, "notes_on_the_results": {"doubts": ["Its saddle wasn't followed down to the reactants and the products."]}}]}}, "comparison": {"about": "These are calculated steps on ideal slabs, and no forecast of whether or where a film grows, even where the methods agree. A rule that we built on such steps called 22 of 50 published cases of selective deposition rightly (44%), where always saying “no selectivity” gets 25. What follows comes from the same states as the rates above. The precursor's uptake is how often an empty site gains it for at least a second. Where the bound molecule stays that long, every collision is assumed to count, less any that a calculated saddle before that state turns back. Otherwise it's the collisions times the chance of its likeliest reaction that leaves its central atom there. It has a range where a product can fall back or carry that atom off, or where the whole molecule, if it ignored its neighbours, would fill most sites but leaves within a second, as the further step that uses that state up takes a second or no time. Where r²SCAN+rVV10 has a by-product leave within that second, its calculated exit is the further step, and gives no range. By our own criterion the inhibitor stays where a lone molecule takes the layer's form within 100 s at 100 Pa, and then can't return to the gas within a second. A form that loses an H to a metal, or an acidic one to a bare metallic nitride's N or a metal's adsorbed O (whose hop to the metal is assumed), stays instead unless it's over 0.2 eV uphill in free energy, with that H adsorbed or gone as H₂ at 0.1 Pa, and always where we lack the H's energy. The layer is then taken to be complete, unless heat removes one of its molecules, or takes one over the top of a scission on a metal (other than a β hydrogen's), within a second, which may only thin it, and the precursor then has no rate. Nor has it where a form that wouldn't last crosses such a top, or loses one of two fragments other than H, sooner than it returns to the gas. Otherwise, where no form stays the surface is taken to be clean, though a few molecules may still break there, and where only another form does, whose layer wasn't calculated, the precursor has no rate. A layer is full by our own cut-off on what a further molecule gains, and a missing molecule's site is as it was before the inhibitor came. Further bonds, cross-links and reactions of a molecule's leftover ligands are left out, and only a few sorts of loss were searched. A form that has given off a by-product is assumed not to return, though on a hydroxylated oxide it might, by taking a neighbouring OH's proton.", "the_inhibitor's_fate": {"oxidised Cu": {"r²SCAN+rVV10": ["reacts too slowly to stay", "reacts too slowly to stay", "reacts too slowly to stay"], "rev-vdW-DF2": ["reacts too slowly to stay", "reacts too slowly to stay", "reacts too slowly to stay"], "optB88-vdW": ["reacts too slowly to stay", "reacts too slowly to stay", "reacts too slowly to stay"], "HSE06-D3(BJ)": ["reacts too slowly to stay", "reacts too slowly to stay", "reacts too slowly to stay"]}, "SiO₂": {"r²SCAN+rVV10": ["reacts too slowly to stay", "reacts too slowly to stay", "reacts too slowly to stay"], "rev-vdW-DF2": ["reacts too slowly to stay", "reacts too slowly to stay", "reacts too slowly to stay"], "optB88-vdW": ["reacts too slowly to stay", "stays", "stays"], "HSE06-D3(BJ)": ["reacts too slowly to stay", "reacts too slowly to stay", "reacts too slowly to stay"], "ωB97M-V": ["reacts too slowly to stay", "reacts too slowly to stay", "reacts too slowly to stay"]}}, "log10_of_the_precursor's_uptake_on_oxidised Cu_over_that_on_SiO₂": {"without the inhibitor": {"r²SCAN+rVV10": [0.0, 0.0, 0.0], "rev-vdW-DF2": [0.0, 0.3, 0.7], "optB88-vdW": [0.0, 0.0, 0.0], "HSE06-D3(BJ)": [0.0, 0.0, 0.0], "spread": [0.0, 0.3, 0.7]}}, "at_250_C": {"the inhibitor": "By r²SCAN+rVV10, on oxidised Cu the inhibitor reacts too slowly to stay, and on SiO₂ it reacts too slowly to stay. On oxidised Cu the inhibitor would react in about 10^2.9 s, so a longer dose or a slightly lower barrier would leave some of it. On SiO₂ the inhibitor would react in about 10^3.2 s, so a longer dose or a slightly lower barrier would leave some of it. By optB88-vdW, on SiO₂ it stays.", "without the inhibitor": "By r²SCAN+rVV10, on oxidised Cu the precursor is taken up by reacting (O–H* + HfCl₄ → O–HfCl₃* + HCl), at about 10^4 s⁻¹. On SiO₂ the precursor is taken up by reacting (O–H* + HfCl₄ → O–HfCl₃* + HCl), at about 10^4 s⁻¹. Its calculated uptake is within tenfold on the two by all 4 methods. It's over 1 s⁻¹ on both by all 4 methods."}}}